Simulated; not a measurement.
{"formula": "BaSrGaAl", "space_group": "Amm2", "property": "optical response and colour of a metal", "method": {"name": "r²SCAN", "program": "dft", "known_error": "In our tests on 21 metals, its reflectance near 633 nm missed the measured one by 4 percentage points in the median, but by 19 to 28 in copper, TiN and AuAl₂, and in an earlier test by 38 in VN."}, "notes": ["The spectrum is that of independent particles, without local fields or spin–orbit coupling. The free electrons' damping isn't calculated, but taken as 0.1 eV. The transitions between bands are smeared by 0.1 eV, and their lifetimes, which would smooth peaks and dips, are left out.", "A reflectance is a flat surface's at normal incidence, and the colour is that of its mirror reflection in daylight. They and ε are means over polarisations. The film is free-standing and has that mean ε, and the sunlight is AM1.5G. The sphere is far smaller than the wavelength, and a value for a range is a mean over photon energy. The dip is the lowest clear local minimum from 390 to 750 nm, and its place is only rough.", "The lowest plasmon is taken as the first energy at which ε₁ rises through zero with an ε₂ under 2, or under 5 if that zero is sharp. The strongest peak of energy loss can lie far higher. Over 8 eV ε₁ often grazes zero, so the plasmon can be many eV wide, and another zero could have counted. Its energy hasn't been tested against measurement."], "values": {"unscreened_plasma_energy_of_free_electrons_eV": 2.53, "least_unscreened_plasma_energy_over_polarisations_eV": 1.68, "polarisation_of_plasmon_and_onset": "along a", "lowest_plasmon_eV": 9.61, "interband_onset_eV": null, "reflectance_percent": {"450 nm": 38, "550 nm": 40, "633 nm": 43, "650 nm": 43}, "permittivity_at_633_nm": {"ε1": 0.53, "ε2": 11}, "dip_in_reflectance": {"wavelength_nm": 400, "reflectance_percent": 36}, "interband_ε2": {"0.5 eV": 29, "0.75 eV": 19, "1 eV": 14, "1.25 eV": 18, "1.5 eV": 15, "2 eV": 10, "3 eV": 7.0, "5 eV": 4.0}, "colour_CIELAB": {"L*": 70, "a*": 0, "b*": 2, "C*": 2}, "sunlight_absorbed_by_an_opaque_piece_percent": 54, "daylight_through_a_10_nm_film_percent": 40, "width_of_hyperbolic_range_eV": 0.0, "absorption_of_a_small_sphere_in_water_um2_per_um3": {"400 to 700 nm": 22, "700 to 1350 nm": 8.2}, "mean_interband_ε2_from_800_to_2500_nm": 18}, "structure": {"cell": {"a": 4.514, "b": 5.049, "c": 12.276}, "sites": [["Ba", "2a", 0, 0, 0], ["Sr", "2b", 0.5, 0, 0.2815], ["Ga", "2b", 0.5, 0, 0.5932], ["Al", "2a", 0, 0, 0.6986]], "relaxed_in": "r²SCAN", "starting_structure": "a calculated one from the Alexandria database"}, "ground_state": {"method": "r²SCAN", "program": "dft", "energy_above_hull_meV_per_atom": 59, "magnetic_order": "none"}, "notes_on_the_results": {"notes": ["The free electrons' plasma energy is 2.53 eV (3.1 along a, 2.6 along b and 1.7 along c). The plasmon is given for light polarised along a, where the crystal conducts best. That polarisation's ε₁ first rises through zero at 1.79 eV, but with an ε₂ of 11 that is too damped to count as a plasmon. The lowest zero that is sharp, or has little loss, is the plasmon at 9.61 eV.", "Up to 8 eV, the mean ε₂ of the transitions between bands has a local peak of 9.4 at 3.5 eV. For light polarised along a, the ε₂ of the transitions between bands is already over 1 at 0.3 eV, the lowest energy that is looked at, so no onset is given. A clear window, in which it stays under 1 just above the plasmon, is looked for only where the plasmon lies under 5 eV.", "At 633 nm, by axis, ε is 0.14 + 12i along a, 3.6 + 8.5i along b and −2.2 + 13i along c. Depending on the polarisation, it reflects 44% along a, 34% along b and 50% along c, a contrast of 16 points.", "The absorption of a small sphere of it in water has no strong, clear peak between 0.5 and 5 eV, but rises to 120 μm² per μm³ by 5 eV. The sphere's plasmon needs ε₁ near −3.5 and a small ε₂.", "From 0.3 eV, the lowest energy that is looked at, to 2.21 eV, ε₁ is negative for one polarisation and positive for another, and that is the widest of several such stretches. But to count as hyperbolic it has to be larger in size than ε₂ in both, and no such range is 0.05 eV wide. Within that stretch it comes nearest at 0.84 eV, where ε is −8.9 + 27i along a, −3.6 + 6.7i along b and 8.3 + 17i along c."]}, "run_times": {"this_property": ["r²SCAN single point with independent-particle optics (4 atoms, 448 k-points, 112-point k-mesh for the optics, 67 bands, k·p interpolation between the k-points): 67 s on 4 vCPUs (Intel Xeon)."]}}